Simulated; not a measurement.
{"material": "amorphous Si₀.₉Be₀.₁O₁.₉ on 4H-SiC", "family": "amorphous insulators on GaN and silicon carbide", "design": {"channel": "4H-SiC", "host": "Si", "guest": "Be", "share": 0.1, "nitrogen": 0}, "what": "one cell of amorphous Si₀.₉Be₀.₁O₁.₉", "formula": "Be4O76Si36", "method": "Quenched from the melt with the learned potential PET-MAD, which also gave the vibrations, and relaxed with its cell in r²SCAN (our DFT code). The gap with vibrations is from one snapshot, so its difference from the gap at rest is noisy. A gap is at Γ. It passes over one filled level for every 20 anions, and up to as many empty ones that are spread over fewer than ten atoms. The optical permittivity is from r²SCAN in VASP.", "check_against_measurements": {"summary": "Barriers for holes were compared with 18 photoemission values from three groups, mostly of simple oxides on GaN. A change of insulator within one group's values was 0.63 eV off, against 1.03 eV for predicting no change, but among the metal oxides alone it was hardly better than predicting no change. Barriers for electrons failed the same check (1.6 eV off, no better than no change), and oxynitrides, the interface's own dipole and the other properties are unchecked.", "properties": {"barrier for holes": {"bar": "missed, with an error in a change of 0.63 eV, where 0.5 was allowed and predicting no change gives 1.03", "least_change_taken_as_resolved": "0.65 eV"}}, "failed": {"barrier for electrons": "an error in a change of 1.63 eV, against a bar of 0.50 and 1.60 for predicting no change"}}, "known_limit": "Against 12 measured cases on GaN and SiC, ten of this method's conduction edges were within about 0.8 eV, as often high as low. MgO's was about 3 eV too low, and that of an oxide of Al and Ti 1.5 eV too high. So a change in the barrier for electrons between insulators was no better than predicting none.", "caveats": ["By our own rule, a cell is partly crystallised if its cations' strongest Bragg peak is over half a perfect crystal's. Glassy ones have 0.15 to 0.4 of it, and some lie between.", "The hybrid's gaps of these glasses can miss those of real films by about 2 eV either way. Silica's is 9.9 eV against a measured 8.9 (Afanas'ev and Stesmans, 2000), and MgO's barriers on GaN are 2.3 eV for holes and 0.1 for electrons, against a measured 1.2 and 2.8 (Supardan and colleagues, 2019)."], "quench_ps": 13.8, "partly_crystallised": false, "density_g_cm3": 2.202, "optical_permittivity_zz": 2.14, "gap_ev": {"r2scan": 5.844, "hse06": 6.965, "dielectric_dependent_pbe0": 9.993, "dielectric_dependent_pbe0_with_vibrations": 9.712}, "cations": {"Be": {"anions_around": 2.75, "median_bond_angstrom": 1.488}, "Si": {"anions_around": 4.0, "median_bond_angstrom": 1.619}}, "largest_force_left_ev_angstrom": 0.043, "structure_from_learned_potential": {"lattice_angstrom": [[11.864, 0.0, 0.0], [0.0, 11.864, 0.0], [0.0, 0.0, 11.864]], "sites_fractional": [["O", 0.7208, 0.9919, 0.7856], ["Si", 0.7784, 0.9843, 0.9122], ["O", 0.9846, 0.1417, 0.4909], ["Si", 0.7578, 0.2209, 0.0093], ["Si", 0.2277, 0.8772, 0.189], ["O", 0.9067, 0.4515, 0.4011], ["O", 0.843, 0.2482, 0.6325], ["Si", 0.6608, 0.2929, 0.2487], ["Be", 0.0007, 0.8168, 0.097], ["O", 0.1565, 0.992, 0.5654], ["O", 0.8658, 0.7023, 0.5322], ["O", 0.5327, 0.9145, 0.8597], ["O", 0.2714, 0.4662, 0.5595], ["O", 0.3302, 0.8494, 0.1012], ["Si", 0.5141, 0.4582, 0.7717], ["O", 0.017, 0.6208, 0.3137], ["O", 0.7846, 0.9753, 0.312], ["Si", 0.7136, 0.067, 0.3886], ["O", 0.9117, 0.806, 0.2202], ["O", 0.1622, 0.2054, 0.605], ["O", 0.588, 0.0306, 0.4269], ["Si", 0.4179, 0.2923, 0.3333], ["O", 0.6125, 0.7107, 0.8563], ["Si", 0.7054, 0.6141, 0.8267], ["O", 0.1073, 0.2196, 0.2194], ["O", 0.0796, 0.1702, 0.9885], ["Si", 0.7818, 0.5005, 0.3742], ["Be", 0.9279, 0.7966, 0.4962], ["O", 0.2505, 0.2189, 0.8226], ["Si", 0.4296, 0.7563, 0.1065], ["O", 0.2325, 0.5279, 0.9577], ["Be", 0.8967, 0.2947, 0.7373], ["Si", 0.1899, 0.4084, 0.0038], ["O", 0.9501, 0.7791, 0.9885], ["O", 0.4348, 0.3728, 0.4429], ["Si", 0.5628, 0.2153, 0.8432], ["O", 0.2955, 0.3183, 0.0041], ["O", 0.5247, 0.3092, 0.2517], ["O", 0.3232, 0.0744, 0.6891], ["O", 0.997, 0.0219, 0.2542], ["Si", 0.2741, 0.1996, 0.6832], ["O", 0.9567, 0.2015, 0.8148], ["Si", 0.9722, 0.0662, 0.7927], ["O", 0.7624, 0.6311, 0.705], ["Si", 0.1177, 0.0906, 0.2636], ["O", 0.7769, 0.0761, 0.5077], ["Si", 0.9105, 0.6616, 0.2365], ["Si", 0.0301, 0.5083, 0.3936], ["O", 0.2105, 0.0138, 0.2005], ["O", 0.1248, 0.4924, 0.7297], ["O", 0.2685, 0.8221, 0.312], ["O", 0.7033, 0.1856, 0.3225], ["Si", 0.3407, 0.6007, 0.92], ["Si", 0.4548, 0.0361, 0.3995], ["O", 0.4158, 0.1618, 0.371], ["O", 0.1148, 0.4128, 0.3459], ["O", 0.9201, 0.4144, 0.7726], ["O", 0.6833, 0.2469, 0.8943], ["O", 0.5514, 0.1138, 0.7519], ["Si", 0.1141, 0.1121, 0.5133], ["O", 0.3719, 0.9911, 0.4987], ["O", 0.3635, 0.2855, 0.6342], ["O", 0.2249, 0.6646, 0.6338], ["O", 0.9205, 0.6079, 0.1121], ["O", 0.4485, 0.7132, 0.6609], ["O", 0.5527, 0.9118, 0.639], ["O", 0.0747, 0.5489, 0.516], ["O", 0.0825, 0.3774, 0.9197], ["O", 0.2815, 0.0858, 0.9713], ["Si", 0.7487, 0.6481, 0.5709], ["Si", 0.1683, 0.3396, 0.2443], ["Si", 0.8778, 0.1324, 0.5772], ["O", 0.4201, 0.5167, 0.8494], ["O", 0.7972, 0.6161, 0.2978], ["O", 0.7294, 0.8682, 0.9629], ["O", 0.5438, 0.8039, 0.0523], ["O", 0.4821, 0.4731, 0.6387], ["O", 0.6907, 0.2687, 0.1188], ["Si", 0.2868, 0.9747, 0.6035], ["Si", 0.9126, 0.9255, 0.3037], ["Si", 0.525, 0.7898, 0.5764], ["Si", 0.4052, 0.8176, 0.3325], ["O", 0.3969, 0.6447, 0.0352], ["O", 0.0064, 0.5826, 0.8991], ["O", 0.8784, 0.2758, 0.0066], ["O", 0.4718, 0.1874, 0.944], ["O", 0.3014, 0.322, 0.2699], ["O", 0.7241, 0.5369, 0.4932], ["O", 0.4544, 0.7295, 0.2393], ["O", 0.6443, 0.7334, 0.5505], ["O", 0.1503, 0.4156, 0.1323], ["O", 0.4544, 0.7898, 0.4574], ["O", 0.7945, 0.6165, 0.9281], ["Si", 0.9175, 0.6495, 0.9789], ["Si", 0.028, 0.4706, 0.8255], ["Be", 0.9866, 0.2516, 0.9432], ["Si", 0.5874, 0.9814, 0.7526], ["O", 0.4435, 0.9456, 0.2985], ["O", 0.2951, 0.8628, 0.6761], ["O", 0.5083, 0.3249, 0.7889], ["O", 0.1081, 0.0371, 0.8093], ["O", 0.7533, 0.0818, 0.0046], ["O", 0.3085, 0.7041, 0.8364], ["O", 0.9115, 0.9887, 0.8858], ["Si", 0.1638, 0.1112, 0.9073], ["Si", 0.3402, 0.2071, 0.9426], ["O", 0.1684, 0.1123, 0.3895], ["O", 0.1151, 0.8249, 0.1423], ["Si", 0.3196, 0.7329, 0.7033], ["Si", 0.1712, 0.5417, 0.6114], ["Si", 0.3898, 0.4017, 0.5672], ["Si", 0.6039, 0.8227, 0.9337], ["O", 0.9603, 0.8863, 0.4232], ["O", 0.7132, 0.407, 0.3034], ["O", 0.9278, 0.0394, 0.6681], ["O", 0.6361, 0.4979, 0.8129]]}, "structure_after_r2scan": {"lattice_angstrom": [[12.132, 0.032, -0.159], [0.032, 11.899, -0.304], [-0.159, -0.304, 11.831]], "sites_fractional": [["O", 0.7236, 0.9833, 0.7869], ["Si", 0.7811, 0.9805, 0.9145], ["O", 0.9853, 0.1163, 0.493], ["Si", 0.75, 0.2212, 0.0176], ["Si", 0.2259, 0.8664, 0.1867], ["O", 0.9148, 0.4501, 0.3876], ["O", 0.8522, 0.2338, 0.6311], ["Si", 0.6602, 0.2903, 0.2617], ["Be", 0.9997, 0.8095, 0.1004], ["O", 0.1698, 0.9848, 0.5592], ["O", 0.8569, 0.7302, 0.5498], ["O", 0.5375, 0.9253, 0.863], ["O", 0.2595, 0.4656, 0.5558], ["O", 0.3252, 0.8387, 0.0983], ["Si", 0.5106, 0.4571, 0.7665], ["O", 0.0196, 0.6172, 0.3056], ["O", 0.7876, 0.9784, 0.304], ["Si", 0.7151, 0.065, 0.3875], ["O", 0.9144, 0.8027, 0.2206], ["O", 0.1533, 0.1981, 0.6089], ["O", 0.5905, 0.0323, 0.4191], ["Si", 0.4149, 0.2831, 0.3342], ["O", 0.6072, 0.7194, 0.8636], ["Si", 0.6968, 0.6234, 0.8269], ["O", 0.1132, 0.213, 0.2175], ["O", 0.0739, 0.1878, 0.9912], ["Si", 0.7919, 0.5025, 0.3727], ["Be", 0.917, 0.8187, 0.5065], ["O", 0.2372, 0.2219, 0.8262], ["Si", 0.4361, 0.7624, 0.103], ["O", 0.2453, 0.5489, 0.9768], ["Be", 0.9025, 0.2841, 0.7383], ["Si", 0.2014, 0.4256, 0.004], ["O", 0.9422, 0.7784, 0.991], ["O", 0.4197, 0.3589, 0.451], ["Si", 0.5612, 0.2171, 0.8355], ["O", 0.3073, 0.338, 0.9992], ["O", 0.5268, 0.3027, 0.2675], ["O", 0.3217, 0.0816, 0.6929], ["O", 0.9983, 0.0176, 0.2525], ["Si", 0.2636, 0.2021, 0.6875], ["O", 0.9395, 0.1889, 0.8243], ["Si", 0.9677, 0.0553, 0.7978], ["O", 0.7534, 0.6437, 0.7085], ["Si", 0.1179, 0.0856, 0.2615], ["O", 0.7784, 0.06, 0.5084], ["Si", 0.912, 0.6592, 0.2339], ["Si", 0.0349, 0.5084, 0.3844], ["O", 0.2068, 0.0032, 0.1998], ["O", 0.1205, 0.5119, 0.724], ["O", 0.2704, 0.8146, 0.308], ["O", 0.7082, 0.1882, 0.3356], ["Si", 0.3501, 0.6022, 0.9171], ["Si", 0.4579, 0.0336, 0.4], ["O", 0.4116, 0.1529, 0.3643], ["O", 0.1206, 0.4125, 0.3398], ["O", 0.9368, 0.4017, 0.7683], ["O", 0.6716, 0.2461, 0.9068], ["O", 0.5598, 0.1098, 0.7458], ["Si", 0.1149, 0.0997, 0.5127], ["O", 0.3846, 0.9959, 0.5054], ["O", 0.3447, 0.2952, 0.6488], ["O", 0.2292, 0.671, 0.6275], ["O", 0.9165, 0.6059, 0.1066], ["O", 0.451, 0.7102, 0.657], ["O", 0.556, 0.9044, 0.6394], ["O", 0.0731, 0.5578, 0.5091], ["O", 0.1069, 0.3969, 0.9084], ["O", 0.2738, 0.1068, 0.9802], ["Si", 0.75, 0.6589, 0.5741], ["Si", 0.1733, 0.335, 0.2379], ["Si", 0.882, 0.1142, 0.5776], ["O", 0.4133, 0.5011, 0.8487], ["O", 0.8042, 0.615, 0.2971], ["O", 0.7283, 0.873, 0.9699], ["O", 0.5406, 0.829, 0.0586], ["O", 0.4678, 0.475, 0.6376], ["O", 0.686, 0.2613, 0.1309], ["Si", 0.2976, 0.9759, 0.6039], ["Si", 0.9132, 0.9268, 0.3023], ["Si", 0.5235, 0.7831, 0.5734], ["Si", 0.4039, 0.8117, 0.3305], ["O", 0.4267, 0.6511, 0.0204], ["O", 0.9974, 0.584, 0.8945], ["O", 0.8667, 0.2796, 0.0164], ["O", 0.461, 0.1959, 0.9221], ["O", 0.3045, 0.3143, 0.2627], ["O", 0.7473, 0.5426, 0.496], ["O", 0.4575, 0.7281, 0.2335], ["O", 0.6374, 0.7242, 0.5409], ["O", 0.1565, 0.4118, 0.1289], ["O", 0.4489, 0.7852, 0.4564], ["O", 0.7881, 0.6177, 0.9265], ["Si", 0.9108, 0.649, 0.9759], ["Si", 0.0357, 0.4742, 0.8203], ["Be", 0.9634, 0.2363, 0.9526], ["Si", 0.5923, 0.9783, 0.7532], ["O", 0.4405, 0.9378, 0.3007], ["O", 0.3096, 0.867, 0.677], ["O", 0.5268, 0.3241, 0.7688], ["O", 0.1026, 0.0396, 0.8182], ["O", 0.7585, 0.0837, 0.0048], ["O", 0.3189, 0.7005, 0.8306], ["O", 0.9114, 0.9792, 0.8885], ["Si", 0.1575, 0.1261, 0.9117], ["Si", 0.3352, 0.2189, 0.9401], ["O", 0.1651, 0.1101, 0.3902], ["O", 0.1145, 0.8114, 0.1418], ["Si", 0.3265, 0.7351, 0.7], ["Si", 0.1677, 0.5511, 0.6066], ["Si", 0.3736, 0.4001, 0.5712], ["Si", 0.602, 0.8349, 0.941], ["O", 0.9567, 0.8908, 0.4235], ["O", 0.7134, 0.4084, 0.3103], ["O", 0.9287, 0.0233, 0.6695], ["O", 0.6265, 0.5099, 0.8061]]}, "run_times": ["r²SCAN and HSE06 on the channel's crystal in our DFT code (8 atoms): 8 s on 16 vCPUs (Intel Xeon).", "melt, quench and vibrations of the glass with PET-MAD, 6 runs (116 atoms): 2,391 to 2,605 s each on 4 vCPUs (AMD EPYC).", "r²SCAN relaxation of the glass in our DFT code, 6 runs (116 atoms): 122 to 390 s each on 16 vCPUs (AMD EPYC, Intel Xeon).", "levels of the glass in our DFT code, once with HSE06 and twice with dielectric-dependent PBE0, 6 runs (116 atoms): 245 to 318 s each on 16 vCPUs (AMD EPYC, Intel Xeon).", "melt and quench of the insulator on the channel with PET-MAD, 10 runs (290 atoms): 1,322 to 1,901 s each on 16 vCPUs (AMD EPYC).", "r²SCAN relaxation of the stack in our DFT code, 10 runs (386 atoms): 154 to 470 s each on 16 vCPUs (Intel Xeon)."]}